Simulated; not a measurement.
{"formula": "LiTl2USe4", "space_group": "P2/m", "property": "band gap", "method": {"name": "HSE06, without phonons or spin–orbit coupling", "program": "dft", "known_error": "We have no test on such magnets, and in our tests on four magnetic dioxides of actinides HSE06 missed the measured gap by 0.3 eV on average."}, "notes": ["Whether the gap is direct is judged in the zone of the magnetic cell, which is twice as large as the crystal's primitive cell and folds its bands.", "Spin–orbit coupling, which is left out, splits a partly filled f shell, and may change this gap markedly.", "The remaining notes are on the crystal's structure and ground state.", "A partly filled 5f shell has several states in r²SCAN, and a calculation can end in one that is up to 0.1 eV per atom above the lowest, with another gap and another ranking of the magnetic orders.", "The ground state's moments on uranium are the spins alone, without the orbital moments that spin–orbit coupling brings. The real moments on uranium, and their order, may be quite different, or they may vanish.", "r²SCAN puts the filled 5f levels of uranium too high and the empty ones too low, so the real gap may be much wider than r²SCAN's.", "r²SCAN+rVV10 can choose the wrong magnetic order, or give one to a crystal that really has none."], "structure": {"cell": {"a": 6.798, "b": 4.179, "c": 7.957, "beta": 106.91}, "sites": [["Li", "1a", 0, 0, 0], ["Tl", "1f", 0, 0.5, 0.5], ["Tl", "1g", 0.5, 0, 0.5], ["U", "1e", 0.5, 0.5, 0], ["Se", "2m", 0.2672, 0, 0.7998], ["Se", "2n", 0.2498, 0.5, 0.2028]], "relaxed_in": "r²SCAN+rVV10", "starting_structure": "a calculated one from the Alexandria database"}, "values": {"band_gap_eV": 1.25, "gap_type": "indirect", "least_direct_gap_eV": 1.51, "band_gap_with_spin_orbit_eV": null}, "ground_state": {"method": "r²SCAN+rVV10", "program": "dft", "energy_above_hull_meV_per_atom": 16, "band_gap_eV": 0.58, "band_gap_with_spin_orbit_eV": 0.45, "magnetic_order": "antiferromagnetic"}, "notes_on_the_results": {"notes": ["HSE06 with spin–orbit coupling isn't set up here for magnets. The change that the coupling makes in r²SCAN+rVV10 would leave a gap of 1.12 eV, but what it does to this partly filled shell there needn't hold in HSE06."]}, "run_times": {"this_property": ["HSE06 single point with band energies (16 atoms, 3×3×3 k-mesh, bands at 7 k-points, spin-polarised): 25 min on 16 vCPUs (Intel Xeon).", "HSE06 single point with band energies (16 atoms, 3×3×3 k-mesh, bands at 7 k-points, spin-polarised): 8.1 min on 32 vCPUs (Intel Xeon).", "PBEsol+U single point, 2 runs (16 atoms, 9 k-points, spin-polarised): 18 to 31 s each on 4 vCPUs (Intel Xeon).", "PBEsol+U search for the lowest filling of the orbitals (16 atoms, 9 k-points, spin-polarised, light settings): 1.8 min on 4 vCPUs (Intel Xeon).", "Together these used 11 vCPU-hours."]}}